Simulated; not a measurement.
{"formula": "FrLa3F10", "space_group": "Fm-3m", "property": "refractive index and optical absorption", "method": {"name": "r²SCAN with spin–orbit coupling, by independent particles, with the shift that would give HSE06's gap without the coupling, and without excitons, local fields or phonons", "program": "dft", "known_error": "In our tests it missed 15 measured gaps of compounds of Tl, Pb or Bi by 0.4 eV on average, mostly too low, and eight refractive indices were 4% too high."}, "notes": ["Each transition is smeared by 0.1 eV, which limits how well an onset is placed.", "r²SCAN misplaces the f levels of La, so the transitions from or to them are unreliable.", "The onsets rest on HSE06's gap, which is too narrow in such halides, and leave out excitons, which lower a real edge and so take back part of that error. In our tests on five, that gap lay from 1.5 eV under the measured edge of absorption to 0.3 above it.", "The remaining notes are on the crystal's structure and ground state.", "Nearly all the compounds of Fr from which the hull is built are copies of like elements' compounds, so a missing competing phase is likelier than usual.", "The gap of a halide in r²SCAN is typically 25 to 35% too narrow, by our tests.", "With spin–orbit coupling a gap in r²SCAN is usually too narrow, so it needn't be nearer the real one than the gap without."], "structure": {"cell": {"a": 12.439}, "sites": [["Fr", "8c", 0.25, 0.25, 0.25], ["La", "24e", 0.2602, 0, 0], ["F", "32f", 0.3912, 0.3912, 0.3912], ["F", "48h", 0, 0.1648, 0.1648]], "relaxed_in": "r²SCAN", "starting_structure": "a guess, made by putting other elements into another crystal's structure, with its cell estimated from like compounds, by learned potentials and a fit to DFT's volumes"}, "values": {"refractive_index_at_long_wavelengths": 1.56, "electronic_permittivity": 2.43, "refractive_index_at_589_nm": 1.57, "abbe_number": 89, "onset_of_direct_absorption_at_1_per_μm_eV": 8.91, "onset_above_band_gap_eV": 0.21, "onset_of_direct_absorption_at_10_per_μm_eV": 9.25, "direct_absorption_at_589_nm_per_μm": 0, "efficiency_of_an_ideal_solar_cell_0.5_μm_thick_by_direct_absorption_percent": 0.0}, "ground_state": {"method": "r²SCAN", "program": "dft", "energy_above_hull_meV_per_atom": 8, "magnetic_order": "none"}, "notes_on_the_results": {"notes": ["Every transition is moved up by 1.80 eV, which without the coupling would make the least direct gap 8.94 eV, as in HSE06. The coupling narrows r²SCAN's least direct gap by 0.22 eV, to 6.92 eV, which the shift makes 8.72 eV. It narrows r²SCAN's band gap by 0.21 eV, and the same change turns the 8.91 eV in HSE06 into 8.70 eV.", "Up to 16 eV, the mean ε₂, smoothed by 0.1 eV, has peaks of 1.3 at 9.7 eV, 4.1 at 12.1 eV, 4.0 at 13.3 eV and 3.6 at 14.3 eV.", "Without the coupling, by the same functional and shift, absorption would reach 1 per μm at 9.01 eV, which is 0.10 eV above its band gap of 8.91 eV; the index at 589 nm would be 1.57; the Abbe number would be 89.9; a film's efficiency would be 0.0%.", "HSE06's own gap with the coupling is 8.47 eV, where this spectrum takes 8.70."]}, "run_times": {"this_property": ["r²SCAN single point (28 atoms, 3×3×3 k-mesh): 18 s on 4 vCPUs (Intel Xeon).", "HSE06 single point with band energies (28 atoms, 2×2×2 k-mesh, bands at 1 k-point): 24 s on 32 vCPUs (Intel Xeon).", "r²SCAN+SOC single point with band energies (28 atoms, 3×3×3 k-mesh, with a search for the band edges over many further k-points): 5.1 min on 16 vCPUs (Intel Xeon).", "r²SCAN+SOC single point with independent-particle optics (28 atoms, 4×4×4 k-mesh, 20×20×20 k-mesh for the optics, 366 empty bands): 3.9 h on 32 vCPUs (Intel Xeon).", "r²SCAN single point with independent-particle optics (28 atoms, 4×4×4 k-mesh, 20×20×20 k-mesh for the optics, 183 empty bands): 6.5 min on 16 vCPUs (AMD EPYC).", "r²SCAN single point with independent-particle optics (28 atoms, 4×4×4 k-mesh, 183 empty bands, k·p interpolation between the k-points): 12 min on 4 vCPUs (Intel Xeon).", "Together these used 129 vCPU-hours."]}}